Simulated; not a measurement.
{"formula": "NbN", "space_group": "I4_1md", "property": "large polarons", "method": {"name": "r²SCAN, by Fröhlich's model and Feynman's solution of it, from the band masses, the Born charges and the vibrations at Γ", "program": "dft", "known_error": "In our tests on six simple semiconductors and halides, the electrons' coupling lay within 20% of the value that follows from measurements in five (listed by Devreese, arXiv:cond-mat/0004497) and was half of it in CuCl (whose measured phonon we took from memory), and holes, edges of d or f bands and compounds of Pb, Bi or Po weren't tested."}, "notes": ["Masses are in electron masses, at the polar phonons' energy from each band edge, and α is the Fröhlich coupling. The model leaves out short-range forces, which can trap a carrier whatever its α.", "Here k is in the reciprocal vectors of the cell that is given."], "caution": "Some of these results are doubtful; see the notes after them.", "values": {"electron_frohlich_coupling": 0.055, "electron_polaron_binding_meV": 3.7, "electron_polaron_mass_m_e": 0.52, "hole_frohlich_coupling": 0.067, "hole_polaron_binding_meV": 4.5, "hole_polaron_mass_m_e": 0.89, "mean_longitudinal_polar_phonon_meV": 68}, "structure": {"cell": {"a": 2.904, "c": 10.308}, "sites": [["Nb", "4a", 0, 0, 0], ["N", "4a", 0, 0, 0.4184]], "relaxed_in": "r²SCAN", "starting_structure": "a calculated one from the Alexandria database"}, "ground_state": {"method": "r²SCAN", "program": "dft", "energy_above_hull_meV_per_atom": 40, "magnetic_order": "none"}, "notes_on_the_results": {"notes": ["ε∞ is 22.20 and ε₀ is 25.1, and 1/ε∞ − 1/ε₀, as a mean over directions, is 0.00504. The longitudinal polar modes that screen most lie at about 69 meV.", "Electrons, at a point near k = (0.23, 0.23, 0): the conductivity mass is 0.52, and α uses ⟨√m⟩² = 0.58. Summed over the polar modes, α is 0.06, and with a mean phonon of 68 meV the length √(ħ/2mω) is 9.8 Å. The polaron is bound by 3.7 meV, and its mass is 0.52. With the band's anisotropy, the coupling is taken to add to the polaron's mass as α = 0.06 would in a round band. By direction and band, the masses run from about 0.31 to 1.6 or more, so one mass stands for them only roughly.", "Holes, at a point near k = (0.42, 0.42, 0.03): the conductivity mass is 0.88, and α uses ⟨√m⟩² = 0.94. Summed over the polar modes, α is 0.07, and with a mean phonon of 68 meV the length √(ħ/2mω) is 7.7 Å. The polaron is bound by 4.5 meV, and its mass is 0.89. With the band's anisotropy, the coupling is taken to add to the polaron's mass as α = 0.08 would in a round band. By direction and band, the masses run from about 0.64 to 2.1 or more, so one mass stands for them only roughly. Another valley at a point near k = (0.31, 0, 1), 0.08 eV further from the gap, is left out.", "With so narrow a calculated gap, ε∞ and a light band's mass can be far off, and the polarons' values with them.", "The remaining notes are on the crystal's structure and ground state.", "The crystal lies 40 meV per atom above another structure of this formula, one built by analogy with a form of TaN, in space group P-62m.", "Another structure of this formula, one from the Materials Project in space group P-6m2, lies 34 meV per atom below the crystal.", "At its size, the gap in r²SCAN is typically 20 to 40% too narrow, by our tests, and can be under half the real one."]}, "run_times": {"this_property": ["r²SCAN DFPT Γ-point phonons, permittivity and Born charges with their ground state (4 atoms, 512 k-points, 4,096-point k-mesh for the density and further k-points of its own for the field's response): 2.2 min on 4 vCPUs (Intel Xeon).", "r²SCAN single point with band energies, 7 runs (4 atoms, 512 k-points): from 3 s (bands at 7 k-points) to 18 s (bands at 197 k-points) on 4 vCPUs, summing to 52 s.", "Together these used 12 vCPU-minutes."]}}